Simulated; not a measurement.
{"fragment": "SiF4", "formula": "SiF4", "covered_by": "Si*, 16 in the cell, or 10.1 a nm²", "face": "PtSi(011)", "about": "Part of a network of reactions for the thermal atomic layer deposition of PtSi on itself. The slab was cut from the crystal at rev-vdW-DF2's lattice (a = 5.657, b = 3.626, c = 5.967 Å), and is 8.2 Å thick, with its lowest 50% of atoms held and Si outermost. In rev-vdW-DF2 it had the lowest surface energy of 37 endings of 9 low-index faces that aren't polar, each in its smallest cell, at chemical potentials midway between those of the film's equilibria with its two neighbouring solids. In rev-vdW-DF2's tests of this slab with Cl, CO and an adatom, a finer k-mesh than the energies' moved an energy of adsorption by up to 0.02 eV (1.4%), and more held layers by 0.11 eV (9.7%), where the percentages are of those energies' mean size.", "method": "Plane-wave PAW DFT in our DFT code. rev-vdW-DF2 made the structures and vibrations, from starts that learned potentials proposed, and r²SCAN+rVV10, optB88-vdW and RPBE are single points on those structures. optB88-vdW is close kin to rev-vdW-DF2, so their agreement shows little. RPBE has no dispersion, so it binds large fragments too weakly, to the slab and to each other. A star marks what is adsorbed. Energies are electronic, with no zero-point energy unless they say so. PET-MAD ran with D3 dispersion. The slab is Pt48Si48, with its lowest 48 atoms held, in a cell of 1.58 nm² by 27.5 Å, with a dipole correction. Its k-mesh is 2×2 shifted for structures and 2×2 shifted for energies, which are extrapolated from a Gaussian smearing of 0.2 eV. Each energy had a search for lower electronic states. rev-vdW-DF2's also tested for a magnet, and the other methods have spin only where it found one. In a bond or a structure the slab's atoms are marked (s) and the layer's (l), and z is from the slab's highest atom under the layer alone. Atoms count as bonded within 1.22 times the sum of their covalent radii plus 0.1 Å, and hollows of different stacking aren't told apart. Wavenumbers are with the slab held still, so by the reduced mass the stretch of a bond to one of its atoms is too low, by up to about half where that atom is much the lighter. The layer is held still too, so the stretch of a heavy atom's bond to one of its light atoms can be several times too low. The layer serves as the surface. Its atoms stay near their places in the lowest arrangement found in which all touch the slab, and none of the slab's moves by over about 1.8 Å. Each energy is taken against that layer alone. Whatever the equation names is added to the whole layer. Whether such a layer would form, or last at a process's temperature, isn't tested here.", "the_layer_alone_in_rev-vdW-DF2": {"copies_by_their_bonds": {"Si to 2 Pt and 1 Si": 7, "Si to 1 Pt and 1 Si": 6, "Si to 1 Pt": 1, "Si to 1 Pt and 2 Si": 1, "Si to 2 Pt": 1}, "contacts_of_bonding_length_between_copies": {"Si–Si": 17}}, "known_errors": ["Against 9 binding energies of H, O and small molecules on Ru, Rh and Ir, derived from measurements, the mean absolute error was 0.33 eV (29% of the mean size) in rev-vdW-DF2, 0.49 (43%) in r²SCAN+rVV10, 0.33 (29%) in optB88-vdW and 0.29 (25%) in RPBE. In rev-vdW-DF2, all of them were too strong. RPBE's error is mostly that of NH₃ and two alkanes, which it binds too weakly or not at all. In rev-vdW-DF2, 7 differences between them of over 0.2 eV (0.61 on average) were 25% off, and 100% had the right sign. So rev-vdW-DF2 missed our pass mark (0.2 eV and 25%, with differences under 50% off and 85% right in sign). Trends between faces are barely tested. No measured case had a halogen, a precursor or a large ligand, or was on Mo or a compound.", "That check is of clean faces. Among spectators only two values were checked, water's binding among O on Ru and CO's barrier to burning among O on Rh (with 0.44 of a layer, against the measured 0.5), and the mean absolute error was 0.18 eV (20% of the mean size) in rev-vdW-DF2, 0.33 (37%) in r²SCAN+rVV10, 0.18 (21%) in optB88-vdW and 0.27 (30%) in RPBE. These are too few for a pass.", "A lower arrangement may exist. A fragment that is no step's reactant has seldom had such a start.", "Of 161 random states and tops on covered faces, a search twice as long from another seed found one lower by over 0.1 eV for 29 (18%), by 1.12 eV at most, and only a higher one for 25. It found one for 1 of the 2 that had none.", "In 14 random cases with no spin in the narrower cells, VASP's r²SCAN+rVV10 gave the saddles' heights over their two ends within 0.008 eV of this program's on average (1.0% of their mean size), and 0.04 eV at worst."], "search": "The learned potential PET-MAD relaxed 112 starts, and then 96 changes to the lowest. The starts brought the free molecule down onto the layer, so a lower form may lie behind a barrier. Another learned potential relaxed the lowest again, with more starts. DFT relaxed 5 of the proposed structures.", "reaction": "SiF4(g) → SiF4*", "its_energy_eV": {"covered": {"rev-vdW-DF2": -0.24, "r²SCAN+rVV10": -0.29, "optB88-vdW": -0.32, "RPBE": 0.1, "range": "0.42 eV, 177% of their mean size (0.08 eV without RPBE)", "signs": "differ, but only by RPBE's"}, "clean": {"rev-vdW-DF2": -0.21, "r²SCAN+rVV10": -0.28, "optB88-vdW": -0.3, "RPBE": 0.1}}, "rise_from_the_clean_face_eV": {"rev-vdW-DF2": -0.02, "r²SCAN+rVV10": -0.01, "optB88-vdW": -0.02, "RPBE": 0.0, "range": "0.02 eV, of values near zero (0.01 eV without RPBE)", "signs": "too near zero to tell"}, "in_rev-vdW-DF2": {"bonded": "no bond to the slab", "bonded_on_the_clean_face": "no bond to the slab", "bonds_to_the_slab_Å": "none, and the nearest contact is 3.42 Å", "own_bonds_Å": {"F1–Si2": 1.57, "Si2–F3": 1.57, "Si2–F4": 1.57, "Si2–F5": 1.58}, "bader_charge_e": -0.06, "bader_charges_e": {"F1": -0.84, "Si2": 3.31, "F3": -0.85, "F4": -0.83, "F5": -0.86}, "work_function_eV": {"the_layer_alone": 4.59, "with_it": 4.61}, "wavenumbers_cm-1": "13 18 25 32 37 41 249 250 352 363 367 751 968 976 982", "structure_Å": "F1 0.00 0.00 4.75; Si2 1.23 -0.89 4.33; F3 2.43 0.02 3.88; F4 1.68 -1.77 5.56; F5 0.80 -1.85 3.15"}, "run_times": ["a search for a fragment's layers with the learned potential PET-MAD (124 atoms): 2,722 s on 16 vCPUs (AMD EPYC).", "anneals by molecular dynamics, and relaxations with a learned potential, and not DFT (112 atoms): 115 s on one shared H100.", "relaxations with a learned potential, and not DFT, 2 runs (112 to 117 atoms): 2 to 15 s each on one shared H100.", "rev-vdW-DF2 relaxation of a slab in our DFT code, 9 runs (112 to 117 atoms): 131 to 941 s each on 16 vCPUs (AMD EPYC, Intel Xeon).", "rev-vdW-DF2 single point on a slab in our DFT code, with a search for lower electronic states, 4 runs (112 to 117 atoms): 41 to 603 s each on 16 vCPUs (AMD EPYC, Intel Xeon).", "a search for a fragment's poses with the learned potential PET-MAD (117 atoms): 1,101 s on 16 vCPUs (Intel Xeon).", "r²SCAN+rVV10 single point on a slab in our DFT code, with a search for lower electronic states, 2 runs (112 to 117 atoms): 168 to 230 s each on 16 vCPUs (AMD EPYC, Intel Xeon).", "optB88-vdW single point on a slab in our DFT code, with a search for lower electronic states, 2 runs (112 to 117 atoms): 47 to 150 s each on 16 vCPUs (AMD EPYC, Intel Xeon).", "RPBE single point on a slab in our DFT code, with a search for lower electronic states, 2 runs (112 to 117 atoms): 39 to 44 s each on 16 vCPUs (AMD EPYC, Intel Xeon).", "rev-vdW-DF2 force constants of an adsorbate by finite differences in our DFT code (117 atoms): 641 s on 16 vCPUs (AMD EPYC)."]}